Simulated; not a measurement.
{"formula": "Ba7Cl2F12", "space_group": "P-6", "property": "orbital make-up of the electronic states", "method": {"name": "r²SCAN, with Löwdin's projections of the states", "program": "our DFT code", "known_error": "In our tests on 61 crystals, our DFT code and VASP agreed within 0.05 eV on a centre and 1 point on a share nine times in ten, but another choice of orbitals often changes a share by 10 to 60% of itself, and typically moves a centre by 0.1 eV, or by 0.3 for an early metal's d and 0.7 for a metal's p."}, "notes": ["Our DFT code projects the states on free atoms' orbitals, made orthogonal by Löwdin's method, and our own script averages over energy, so counts and shares are approximate.", "A shell's centre is the mean energy of the middle 80% of its filled states, over all its element's atoms, and its marks are the means around their 10% and 90% points. Its count includes its share of the bonds, so a formally empty shell has one too.", "What a shell has below the lowest energy that is counted, as in the 2s bands of N, O and F, is left out, so its count can be short.", "Energies are from the valence-band top, and states are counted down to −12 eV, or −17 for Ba 5p. A shell may have gaps between its marks, so its centre is a mean and needn't be a level. Weight in a distant band can pull a mark far out, and the centre too.", "The shares of the highest filled and the lowest empty state are means over any states that are degenerate with them. Those within 0.3 eV can differ, since a flatter band nearby can outweigh that state.", "The rest of the states lies in shells that aren't named, such as most elements' outer s, or in no orbital, as between the atoms. Most metals' empty p shells aren't projected on, so their neighbours' counts and shares take in part of that weight.", "The empty d shell of Ba is projected on for the shares, and not for the counts.", "The d shell of Ba is wide enough to take in part of the neighbours' states, so its weight in the filled states can be too high.", "These states are calculated without spin–orbit coupling, which would split Ba 5p.", "The remaining notes are on the crystal's structure and ground state.", "The gap of a halide in r²SCAN is typically 25 to 35% too narrow, by our tests."], "structure": {"cell": {"a": 10.638, "c": 4.166}, "sites": [["Ba", "1a", 0, 0, 0], ["Ba", "3j", 0.409, 0.1095, 0], ["Ba", "3k", 0.1128, 0.7112, 0.5], ["Cl", "1c", "1/3", "2/3", 0], ["Cl", "1f", "2/3", "1/3", 0.5], ["F", "3j", 0.1217, 0.2767, 0], ["F", "3j", 0.4314, 0.3688, 0], ["F", "3k", 0.0494, 0.4358, 0.5], ["F", "3k", 0.2159, 0.1179, 0.5]], "relaxed_in": "r²SCAN", "starting_structure": "a calculated one from the Materials Project"}, "values": {"filled_shells": {"Ba 5p": {"electrons_per_atom": 5.9, "centre_eV": -8.99, "lower_mark_eV": -9.3, "upper_mark_eV": -7.8}, "Cl 3p": {"electrons_per_atom": 5.8, "centre_eV": -0.35, "lower_mark_eV": -1.3, "upper_mark_eV": -0.1}, "F 2p": {"electrons_per_atom": 5.8, "centre_eV": -1.43, "lower_mark_eV": -2.1, "upper_mark_eV": -0.9}}, "shares_within_0.3_eV_of_the_valence_band_top_percent": {"Cl 3p": 80, "F 2p": 14, "Ba 5d": 3, "the rest": 3}, "shares_within_0.3_eV_of_the_conduction_band_bottom_percent": {"Ba 5d": 77, "F 2p": 2, "the rest": 21}, "shares_of_the_highest_filled_state_percent": {"Cl 3p": 85, "F 2p": 11, "Ba 5d": 3, "the rest": 2}, "shares_of_the_lowest_empty_state_percent": {"Ba 5d": 76, "F 2p": 1, "the rest": 23}}, "ground_state": {"method": "r²SCAN", "program": "our DFT code", "energy_above_hull_meV_per_atom": 2, "magnetic_order": "none"}, "notes_on_the_results": {"notes": ["The highest energy at which Ba 5p holds most of the states is −8.67 eV, and the next band begins 6.35 eV above that."]}, "run_times": {"this_property": ["Our DFT code, r²SCAN single point with density of states, 2 runs (21 atoms, 54 k-points, 468-point k-mesh for the density of states): 44 to 52 s each on 16 vCPUs (AMD EPYC).", "Of these, the runs added for the analysis of the shells (methods run: r²SCAN) used 14 vCPU-minutes.", "Of these, the runs added for the analysis of the band edges (methods run: r²SCAN) used 12 vCPU-minutes.", "A calculation may also rest on runs that weren't added for it."]}}